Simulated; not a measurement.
{"formula": "Mg3N2", "space_group": "Ia-3", "property": "surface energy and band edges", "of": {"face": "(1 1 0)", "terminations": ["Mg3N, with 2 N at 0.15 Å beneath it as cut", "Mg2N, with Mg2N2 at 0.25 Å beneath it as cut"]}, "method": {"name": "r²SCAN on a slab, with HSE06 for the band edges that are marked so", "program": "dft", "known_error": "In our tests on ten faces, ionisation energies were on average 0.4 eV off in HSE06 and 0.8 in r²SCAN, and up to 1.1 and 1.7 too low (MgO), and seven faces' affinities 0.3 and 0.4 eV off on average, and up to 0.9 and 1.2; the surface energy is untested."}, "notes": ["The band edges are the crystal's own, and leave out the face's states in the gap, which either side may hold.", "The cut breaks 17.2 Mg–N (2.08 to 2.17 Å) bonds per nm², for the two new faces together.", "The slab's two sides differ, so its energy and stress are their means, and any pair of numbers is in the order of the terminations.", "The slab is bare and stoichiometric. A learned potential (PET-OMat) chose its cut and starting positions, from which r²SCAN relaxed it, with its middle held. A reconstruction may have been missed.", "The remaining notes are on the crystal's structure and ground state.", "The gap in r²SCAN is typically 20 to 30% too narrow, by our tests."], "values": {"mean_surface_energy_J_per_m2": 1.62, "ionisation_energy_eV": [4.65, 4.55], "electron_affinity_eV": [2.43, 2.34], "ionisation_energy_hse06_eV": [5.03, 4.92], "electron_affinity_hse06_eV": [2.27, 2.17], "filled_surface_states_above_valence_top_eV": 0.41, "empty_surface_states_below_conduction_bottom_eV": 0.43, "mean_tensile_surface_stress_averaged_over_directions_N_per_m": 0.4, "outer_atoms_move_out_from_slab_middle_A": [{"N": -0.19, "Mg": {"least": -0.14, "greatest": -0.04}}, {"N": -0.17, "Mg": -0.09}]}, "structure": {"cell": {"a": 9.932}, "sites": [["Mg", "48e", 0.0978, 0.139, 0.6323], ["N", "8a", 0, 0, 0], ["N", "24d", 0.2808, 0, 0.25]], "relaxed_in": "r²SCAN", "starting_structure": "a calculated one from the Materials Project", "slab": {"atoms": 120, "thickness_A": 21.1, "surface_cell": {"a": 8.6, "b": 8.6, "gamma": 109.5}}}, "ground_state": {"method": "r²SCAN", "program": "dft", "energy_above_hull_meV_per_atom": 0, "magnetic_order": "none"}, "run_times": {"this_property": ["The learned potential PET-OMat, first guess at the structure, which DFT may not use (40 atoms): 13 s on 4 vCPUs (AMD EPYC).", "The learned potential PET-OMat, screening and relaxations of candidate slabs, 6 runs: from 9 s (at most 128 atoms) to 9.5 min (at most 200 atoms, 6 faces) on 16 vCPUs (AMD EPYC), summing to 19 min.", "r²SCAN relaxation in a fixed cell, 6 runs (cell with vacuum): from 27 s (80 atoms, 4 k-points, 4 steps) to 2.7 min (320 atoms, 2 k-points, 4 steps) on 16 vCPUs (AMD EPYC), summing to 8.0 min.", "r²SCAN single point, 15 runs: from 15 s (80 atoms, 4 k-points, cell with vacuum) to 9.6 min (200 atoms, 28 k-points, cell with vacuum) on 16 vCPUs, summing to 25 min.", "r²SCAN single point, 2 runs (40 atoms, 36 k-points): 32 to 33 s each on 4 vCPUs (Intel Xeon).", "r²SCAN single point with band energies, 3 runs (cell with vacuum): from 2.5 min (240 atoms, 4 k-points, bands at 6 k-points) to 6.5 min (320 atoms, 3 k-points, bands at 9 k-points) on 16 vCPUs (AMD EPYC), summing to 12 min.", "r²SCAN single point with band energies (40 atoms, 3×3×3 k-mesh, bands at 1 k-point): 5 s on 4 vCPUs (AMD EPYC).", "HSE06 single point with band energies (40 atoms, 3×3×3 k-mesh, bands at 1 k-point): 41 s on 16 vCPUs (AMD EPYC).", "HSE06 single point, 2 runs (cell with vacuum): 9.4 min (160 atoms, 1 k-point) and 27 min (80 atoms, 4 k-points) on 16 vCPUs (AMD EPYC).", "HSE06 single point, out of memory (200 atoms, 2 k-points, cell with vacuum): 68 s on 16 vCPUs (AMD EPYC).", "Together these used 27 vCPU-hours.", "These runs were for 4 cuts of its faces together."]}}